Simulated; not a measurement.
{"material": "amorphous B₆₄Al₃₆ oxide", "family": "silicate glasses and oxynitrides", "design": {"base": "Al", "second": "B", "second_percent": 64, "third": null, "third_percent": 0, "fourth": null, "fourth_percent": 0, "nitrogen": 0}, "nominal_atomic_percent": {"Al": 14.4, "B": 25.6, "O": 60.0}, "method": "One cell of this glass, which learned potentials quenched from the melt and DFT then relaxed. One cell's values scatter about the glass's. Springs kept the hot anions from pairing. So fast a quench leaves more disorder than a real glass has, and the composition may really crystallise or unmix. VASP then calculated the cells in r²SCAN+rVV10 at one k-point, without spin. A cell counts as relaxed if no force is over 0.15 eV/Å. A learned potential proposes how the ions follow a strain or a field, and directions in which it slides are pinned. That can leave one cell's modulus a fifth too high. The moduli are Voigt's averages, an upper bound. Neighbours are counted within 1.32 times the cation's usual distance to its three nearest anions, and their means are over the cations. The mean bond length averages each kind of bond's median. The formation energy is from the elements' crystals and molecules, whose runs had their own cutoff and k-meshes, with no correction. The electrons' responses are plain r²SCAN's. The spectrum is of independent electrons on a finer mesh, with the empty bands raised by HSE06's shift. Tauc's line is fitted where α is 30,000 to 200,000 per cm, and no gap is given where it ends well below the cells' lowest transitions. The index is at 633 nm, from ε∞ in a finite field, with that spectrum's dispersion.", "check_against_measurements": {"summary": "Against measurements on dense films and bulk glasses of oxides and oxynitrides, this method's mean error, and its root-mean-square error in a change, were: density 1% low and 5% (45 cases); Young's modulus 18% low and 21% (29 cases); index 1% high and 3% (34 cases); dielectric constant κ 3% low and 37% (76 cases); Tauc gap 13% low and 23% (31 cases, and 1 with no value). Over amorphous materials of all sorts, they were 1% high and 2% for 50 bond lengths, and 1% high and 13% for 53 coordination numbers. No formation energy or thermal conductivity was compared.", "properties": {"density": {"bar": "met", "least_change_taken_as_resolved": "12%"}, "Young's modulus": {"bar": "missed, with an error in a change of 21% (23% among films), against a bar of 11% and 64% for predicting no change", "least_change_taken_as_resolved": "26%"}, "refractive index": {"bar": "missed, with an error in a change of 4.1% among films, against a bar of 3.5% and 19% for predicting no change", "least_change_taken_as_resolved": "7%"}, "dielectric constant κ": {"bar": "missed, with an error in a change of 37% (45% among films), against a bar of 15% and 90% for predicting no change", "least_change_taken_as_resolved": "57%"}, "Tauc gap": {"bar": "missed, with an error in a change of 23%, against a bar of 9% and 39% for predicting no change", "least_change_taken_as_resolved": "26%"}, "mean bond length": {"bar": "missed, with an error in a change of 2.7% among films, against a bar of 2% and 22% for predicting no change", "least_change_taken_as_resolved": "4%"}, "mean coordination number": {"bar": "missed, with an error in a change of 13% (15% among films), against a bar of 10% and 69% for predicting no change", "least_change_taken_as_resolved": "17%"}}}, "atoms_in_the_cell": {"Al": 14, "B": 26, "O": 60}, "density_g_per_cm3": 2.375, "youngs_modulus_gpa": 65.543, "mean_coordination": 3.575, "mean_bond_length_angstrom": 1.558, "formation_energy_ev_per_atom": -2.759, "bulk_modulus_gpa": 58.208, "shear_modulus_gpa": 24.972, "failures": [], "structure_from_the_learned_potential": {"cubic_cell_side_angstrom": 10.417, "positions_angstrom": {"Al": [[5.37, 9.568, 9.799], [7.46, 0.502, 8.654], [7.66, 3.772, 4.899], [4.119, 4.365, 9.806], [5.702, 9.643, 2.151], [8.213, 0.889, 3.167], [2.135, 8.193, 4.531], [8.516, 5.783, 2.788], [9.541, 10.396, 5.9], [7.024, 6.793, 5.182], [6.618, 5.734, 9.381], [5.864, 1.93, 4.004], [8.905, 4.941, 7.121], [9.547, 8.339, 4.234]], "B": [[4.893, 1.818, 8.687], [8.179, 2.105, 7.104], [0.563, 3.025, 8.853], [1.813, 0.34, 5.844], [3.051, 8.088, 9.579], [8.407, 3.401, 9.181], [3.488, 0.704, 1.15], [2.549, 6.139, 0.791], [2.558, 2.424, 2.495], [9.75, 7.475, 0.991], [0.566, 8.266, 9.262], [6.63, 8.216, 7.489], [4.127, 1.288, 6.279], [2.002, 4.118, 7.078], [8.634, 1.63, 0.476], [7.56, 8.076, 0.55], [1.534, 1.821, 0.428], [0.837, 6.394, 2.795], [9.676, 7.878, 7.284], [4.968, 4.858, 3.909], [4.917, 6.344, 7.689], [2.847, 3.79, 4.735], [10.193, 4.904, 4.592], [2.724, 6.494, 6.654], [5.837, 5.053, 1.654], [4.869, 7.456, 3.748]], "O": [[9.221, 6.665, 7.481], [2.33, 5.4, 7.379], [6.794, 9.215, 8.41], [1.911, 6.346, 1.957], [1.662, 3.327, 8.145], [9.909, 6.382, 1.862], [6.512, 8.987, 0.677], [8.322, 7.116, 3.978], [4.151, 8.668, 9.061], [5.537, 6.29, 4.29], [0.741, 5.387, 3.761], [8.997, 1.402, 1.768], [8.52, 3.135, 6.356], [5.61, 4.956, 0.283], [3.183, 7.235, 0.209], [2.908, 0.777, 6.565], [2.725, 4.928, 0.211], [2.197, 3.493, 5.891], [1.919, 9.871, 4.815], [8.434, 0.552, 10.069], [9.662, 8.587, 6.042], [9.771, 3.61, 8.546], [4.774, 4.876, 2.476], [10.069, 8.691, 8.338], [7.471, 5.282, 5.925], [3.568, 7.64, 3.771], [8.415, 2.961, 0.084], [7.079, 5.341, 2.059], [9.005, 4.471, 3.874], [6.134, 6.98, 8.014], [10.246, 4.88, 5.904], [0.579, 0.786, 6.234], [3.806, 4.727, 4.701], [4.886, 5.215, 8.435], [1.895, 7.251, 5.965], [4.309, 2.682, 9.522], [3.643, 1.588, 2.196], [1.868, 8.388, 8.945], [5.948, 3.768, 4.205], [0.66, 7.775, 3.509], [4.072, 6.877, 6.815], [5.756, 8.357, 3.262], [6.878, 8.234, 6.181], [1.545, 2.54, 1.59], [7.489, 6.976, 10.243], [8.254, 0.718, 6.9], [9.066, 10.071, 4.157], [5.712, 0.804, 9.251], [8.706, 8.331, 1.285], [0.648, 2.113, 9.87], [0.243, 7.661, 0.039], [7.672, 2.312, 8.354], [7.632, 2.057, 4.334], [4.674, 1.295, 5.04], [7.806, 4.649, 8.72], [2.419, 0.758, 0.305], [6.422, 0.646, 2.817], [2.491, 3.017, 3.674], [4.868, 1.846, 7.321], [4.426, 10.13, 1.001]]}}, "structure_relaxed_by_dft": {"cubic_cell_side_angstrom": 10.421, "positions_angstrom": {"Al": [[5.379, 9.574, 9.807], [7.472, 0.494, 8.664], [7.672, 3.775, 4.9], [4.125, 4.365, 9.813], [5.703, 9.661, 2.148], [8.225, 0.885, 3.174], [2.131, 8.195, 4.537], [8.527, 5.778, 2.789], [9.54, 10.4, 5.9], [7.033, 6.799, 5.182], [6.61, 5.742, 9.381], [5.886, 1.935, 4.009], [8.905, 4.942, 7.13], [9.557, 8.336, 4.248]], "B": [[4.905, 1.819, 8.698], [8.173, 2.107, 7.107], [0.548, 3.022, 8.852], [1.816, 0.346, 5.852], [3.072, 8.072, 9.577], [8.399, 3.409, 9.183], [3.473, 0.7, 1.145], [2.56, 6.132, 0.798], [2.547, 2.437, 2.488], [9.768, 7.476, 0.999], [0.584, 8.255, 9.266], [6.632, 8.223, 7.482], [4.137, 1.299, 6.282], [1.999, 4.115, 7.083], [8.642, 1.635, 0.48], [7.559, 8.084, 0.548], [1.514, 1.818, 0.419], [0.85, 6.389, 2.802], [9.684, 7.877, 7.291], [4.978, 4.865, 3.921], [4.91, 6.347, 7.683], [2.85, 3.796, 4.734], [10.213, 4.897, 4.606], [2.703, 6.503, 6.662], [5.844, 5.062, 1.656], [4.866, 7.462, 3.751]], "O": [[9.225, 6.662, 7.485], [2.313, 5.402, 7.383], [6.805, 9.219, 8.408], [1.92, 6.352, 1.962], [1.651, 3.324, 8.15], [9.917, 6.373, 1.862], [6.518, 9.006, 0.682], [8.329, 7.117, 3.978], [4.176, 8.655, 9.067], [5.547, 6.298, 4.296], [0.757, 5.384, 3.775], [9.003, 1.417, 1.777], [8.509, 3.142, 6.364], [5.614, 4.956, 0.283], [3.201, 7.229, 0.213], [2.914, 0.789, 6.57], [2.727, 4.922, 0.208], [2.199, 3.496, 5.892], [1.926, 9.872, 4.828], [8.451, 0.552, 10.075], [9.659, 8.591, 6.048], [9.761, 3.616, 8.539], [4.779, 4.889, 2.483], [10.082, 8.684, 8.348], [7.485, 5.29, 5.919], [3.563, 7.638, 3.785], [8.406, 2.968, 0.086], [7.088, 5.353, 2.059], [9.017, 4.471, 3.878], [6.14, 6.979, 7.997], [10.251, 4.87, 5.92], [0.574, 0.792, 6.234], [3.822, 4.728, 4.718], [4.88, 5.225, 8.445], [1.871, 7.259, 5.969], [4.32, 2.685, 9.528], [3.626, 1.586, 2.193], [1.887, 8.348, 8.929], [5.966, 3.77, 4.202], [0.659, 7.776, 3.514], [4.054, 6.886, 6.82], [5.744, 8.367, 3.251], [6.869, 8.245, 6.169], [1.535, 2.552, 1.574], [7.463, 6.989, 10.241], [8.261, 0.715, 6.908], [9.072, 10.068, 4.159], [5.726, 0.799, 9.255], [8.71, 8.325, 1.281], [0.619, 2.107, 9.868], [0.259, 7.682, 0.052], [7.664, 2.311, 8.36], [7.652, 2.052, 4.347], [4.688, 1.322, 5.043], [7.794, 4.654, 8.716], [2.405, 0.753, 0.296], [6.431, 0.655, 2.818], [2.49, 3.05, 3.657], [4.878, 1.841, 7.331], [4.424, 10.138, 0.995]]}}, "run_times": ["melt and quench on the learned potential PET-MAD-S 1.6 (with VASP's single points, to correct its pressure), 6 runs (100 atoms): 6,801 to 6,987 s each on 4 vCPUs (AMD EPYC).", "r²SCAN+rVV10 relaxation in VASP, 6 runs (100 atoms): 223 to 419 s each on 16 vCPUs (AMD EPYC, Intel Xeon).", "r²SCAN response to a field in VASP, 4 runs (100 atoms): 695 to 1,258 s each on 16 vCPUs (AMD EPYC, Intel Xeon).", "r²SCAN response to a field in VASP (again, by damped steps, as the Born charges had missed their sum rule) (100 atoms): 1,668 s on 16 vCPUs (AMD EPYC).", "r²SCAN+rVV10 force constants in VASP, 4 runs (100 atoms): 382 to 634 s each on 16 vCPUs (AMD EPYC, Intel Xeon).", "r²SCAN+rVV10 elastic constants in VASP, 6 runs (100 atoms): 567 to 1,588 s each on 16 vCPUs (AMD EPYC, Intel Xeon).", "HSE06 levels in VASP, 4 runs (100 atoms): 111 to 132 s each on 16 vCPUs (AMD EPYC, Intel Xeon).", "r²SCAN optical spectrum in VASP, 4 runs (100 atoms): 345 to 564 s each on 16 vCPUs (AMD EPYC)."]}